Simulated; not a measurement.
{"formula": "Ba2GeTe2S2", "space_group": "P2_1/m", "property": "phonon spectrum", "method": {"name": "harmonic phonons by finite displacements in r²SCAN+rVV10", "program": "The DFT code for the forces and phonopy 4.13 for the interpolation, with our own scripts for the force constants and sums", "known_error": "In our tests of r²SCAN on insulators without moments, the highest optical frequency at Γ, without any longitudinal shift, was typically 1.3% from the measured one (91 crystals) and the entropy at 298 K 1.2% (62), with nine in ten within about 6 and 4%, but one soft polar mode was 30% too low."}, "notes": ["The force constants are from frozen waves at 8 distinct wavevectors, on a superlattice that is at least 14 Å across.", "The LO–TO splitting is from Born charges and ε∞ found by perturbation theory with r²SCAN.", "The optical frequencies at Γ are without the shift of the longitudinal modes.", "The sums over the modes are given whether or not the crystal survives to each temperature, and leave out anharmonicity and thermal expansion.", "An instability between the calculated wavevectors could be missed, as could a weak one to a uniform strain.", "The Debye temperature is that of a Debye spectrum with the same mean frequency, and can lie far from the usual one, which rests on the sound waves.", "The dispersion's lines are in the reciprocal axes of the conventional cell, and run from Γ up to the wave that doubles the primitive cell. A point with * is interpolated, which is least sure for the lowest branches, and can make a real mode imaginary. At ζ = 0 the longitudinal modes have their shift for that direction.", "Wavevectors q are in the reciprocal axes of the conventional cell.", "The values leave out spin–orbit coupling.", "The remaining notes are on the crystal's structure and ground state.", "Without spin–orbit coupling, a narrow gap in r²SCAN+rVV10 of a compound of Sb, Te, Hg or Tl can be too wide as well as too narrow.", "With spin–orbit coupling a gap in r²SCAN+rVV10 is usually too narrow, so it needn't be nearer the real one than the gap without."], "values": {"has_imaginary_modes": false, "highest_frequency_cm-1": 389, "optical_frequencies_at_gamma_cm-1": [42, 46, 51, 59, 61, 63, 64, 65, 67, 74, 76, 76, 78, 83, 86, 87, 90, 92, 98, 103, 103, 106, 112, 165, 166, 177, 178, 182, 185, 197, 210, 235, 243, 250, 250, 370, 370, 380, 383], "highest_longitudinal_frequency_at_gamma_cm-1": 389, "frequencies_at_zone_boundary_cm-1": {"q = (1/2, 0, 1/2)": [21, 30, 30, 42, 48, 50, 54, 55, 62, 63, 69, 71, 73, 75, 81, 82, 84, 86, 90, 96, 98, 98, 103, 104, 105, 106, 165, 166, 177, 179, 182, 182, 205, 206, 236, 240, 249, 265, 370, 370, 382, 382], "q = (1/2, 0, 0)": [27, 42, 45, 46, 50, 51, 54, 56, 58, 65, 66, 68, 73, 74, 76, 78, 82, 86, 86, 87, 97, 100, 103, 106, 106, 116, 165, 166, 179, 179, 179, 184, 198, 209, 235, 250, 251, 255, 370, 370, 380, 388], "q = (0, 0, 1/2)": [31, 33, 38, 38, 50, 51, 58, 60, 63, 64, 68, 69, 71, 76, 80, 80, 83, 84, 88, 91, 92, 97, 102, 103, 104, 105, 165, 166, 179, 181, 182, 183, 206, 210, 237, 240, 255, 272, 370, 370, 380, 381], "q = (0, 1/2, 0)": [39, 39, 44, 44, 49, 49, 60, 60, 63, 63, 66, 66, 73, 73, 79, 79, 88, 88, 88, 88, 93, 93, 102, 102, 121, 121, 176, 176, 183, 183, 187, 187, 200, 200, 230, 230, 249, 249, 373, 373, 389, 389], "q = (1/2, 1/2, 1/2)": [41, 41, 49, 49, 53, 53, 56, 56, 62, 62, 64, 64, 68, 68, 85, 85, 88, 88, 90, 90, 98, 98, 103, 103, 119, 119, 175, 175, 178, 178, 189, 189, 199, 199, 232, 232, 250, 250, 373, 373, 385, 385], "q = (0, 1/2, 1/2)": [43, 43, 45, 45, 51, 51, 57, 57, 65, 65, 67, 67, 75, 75, 78, 78, 88, 88, 91, 91, 93, 93, 100, 100, 119, 119, 176, 176, 179, 179, 190, 190, 200, 200, 230, 230, 253, 253, 372, 372, 386, 386], "q = (1/2, 1/2, 0)": [43, 43, 46, 46, 53, 53, 57, 57, 64, 64, 67, 67, 72, 72, 77, 77, 85, 85, 89, 89, 97, 97, 108, 108, 121, 121, 177, 177, 178, 178, 188, 188, 200, 200, 234, 234, 249, 249, 374, 374, 384, 384]}, "dispersion_cm-1": {"(ζ, 0, 0)": {"ζ = 0": [0, 0, 0, 42, 46, 51, 59, 62, 63, 65, 65, 68, 74, 76, 77, 79, 86, 87, 90, 90, 94, 103, 103, 104, 106, 122, 165, 166, 177, 178, 182, 185, 197, 210, 235, 250, 251, 258, 370, 370, 379, 390], "ζ = 1/4*": [18, 29, 33, 44, 46, 51, 54, 56, 64, 66, 67, 67, 74, 74, 77, 81, 83, 84, 87, 91, 96, 102, 103, 105, 106, 119, 165, 166, 178, 179, 181, 185, 198, 210, 235, 250, 251, 257, 370, 370, 380, 389], "ζ = 1/2": [27, 42, 45, 46, 50, 51, 54, 56, 58, 65, 66, 68, 73, 74, 76, 78, 82, 86, 86, 87, 97, 100, 103, 106, 106, 116, 165, 166, 179, 179, 179, 184, 198, 209, 235, 250, 251, 255, 370, 370, 380, 388]}, "(0, ζ, 0)": {"ζ = 0": [0, 0, 0, 42, 47, 51, 59, 61, 63, 65, 67, 74, 75, 77, 78, 79, 83, 86, 87, 90, 92, 98, 103, 103, 111, 112, 166, 177, 178, 181, 182, 185, 197, 210, 235, 243, 250, 251, 370, 379, 383, 386], "ζ = 1/4*": [18, 24, 38, 41, 54, 54, 58, 59, 63, 63, 65, 69, 72, 75, 79, 81, 83, 87, 87, 92, 92, 95, 102, 104, 116, 116, 170, 177, 181, 181, 183, 187, 196, 207, 232, 238, 249, 250, 371, 376, 385, 388], "ζ = 1/2": [39, 39, 44, 44, 49, 49, 60, 60, 63, 63, 66, 66, 73, 73, 79, 79, 88, 88, 88, 88, 93, 93, 102, 102, 121, 121, 176, 176, 183, 183, 187, 187, 200, 200, 230, 230, 249, 249, 373, 373, 389, 389]}, "(0, 0, ζ)": {"ζ = 0": [0, 0, 0, 42, 46, 51, 59, 61, 63, 65, 65, 68, 74, 76, 77, 79, 84, 86, 87, 90, 98, 99, 103, 103, 106, 117, 165, 166, 177, 178, 182, 185, 205, 210, 235, 243, 251, 273, 370, 370, 379, 384], "ζ = 1/4*": [19, 19, 33, 44, 45, 51, 56, 60, 63, 66, 66, 68, 74, 77, 78, 78, 84, 86, 86, 90, 96, 98, 103, 103, 106, 111, 165, 166, 178, 180, 181, 184, 206, 210, 236, 242, 252, 273, 370, 370, 380, 383], "ζ = 1/2": [31, 33, 38, 38, 50, 51, 58, 60, 63, 64, 68, 69, 71, 76, 80, 80, 83, 84, 88, 91, 92, 97, 102, 103, 104, 105, 165, 166, 179, 181, 182, 183, 206, 210, 237, 240, 255, 272, 370, 370, 380, 381]}}, "density_of_states": {"bin_width_cm-1": 20, "percent_of_modes": [0, 4, 14, 18, 16, 9, 0, 0, 9, 7, 3, 4, 5, 1, 0, 0, 0, 0, 5, 5]}, "mean_frequency_cm-1": 140, "mean_frequency_by_element_cm-1": {"Ba": 80, "Ge": 197, "Te": 84, "S": 227}, "debye_temperature_of_the_mean_frequency_K": 269, "widest_gap_cm-1": 96, "branch_groups": [{"branches": 26, "range_cm-1": [0, 122], "kinetic_energy_percent": {"Ba": 45, "Te": 40}}, {"branches": 6, "range_cm-1": [165, 190], "kinetic_energy_percent": {"S": 71, "Te": 17}}, {"branches": 2, "range_cm-1": [196, 210], "kinetic_energy_percent": {"S": 79, "Te": 13}}, {"branches": 4, "range_cm-1": [230, 274], "kinetic_energy_percent": {"Ge": 47, "S": 42}}, {"branches": 4, "range_cm-1": [370, 389], "kinetic_energy_percent": {"S": 74, "Ge": 26}}], "zero_point_energy_meV_per_atom": 26.0, "vibrational_free_energy_meV_per_atom": {"50 K": 25, "100 K": 18, "200 K": -9, "298 K": -46, "600 K": -205, "1000 K": -475}, "vibrational_entropy_J_per_K_mol_atoms": {"50 K": 7.7, "100 K": 18.0, "200 K": 32.1, "298 K": 41.3, "600 K": 58.2, "1000 K": 70.9}, "isochoric_heat_capacity_J_per_K_mol_atoms": {"50 K": 11.5, "100 K": 17.9, "200 K": 22.3, "298 K": 23.6, "600 K": 24.6, "1000 K": 24.8}, "isochoric_specific_heat_at_298_K_J_per_g_K": 0.248, "mean_on_site_force_constant_N_per_m": {"Ba": 60, "Ge": 217, "Te": 73, "S": 115}, "rms_displacement_along_one_axis_at_298_K_Å": {"Ba": 0.12, "Ge": 0.107, "Te": 0.13, "S": 0.116}, "rms_displacement_along_one_axis_at_0_K_Å": {"Ba": 0.042, "Ge": 0.043, "Te": 0.045, "S": 0.055}, "rms_displacement_by_axis_at_298_K_Å": {"Ba": {"a": 0.129, "b": 0.12, "c": 0.107}, "Ge": {"a": 0.106, "b": 0.106, "c": 0.107}, "Te": {"a": 0.129, "b": 0.145, "c": 0.112}, "S": {"a": 0.121, "b": 0.104, "c": 0.121}}}, "structure": {"cell": {"a": 7.319, "b": 7.034, "c": 9.111, "beta": 108.2}, "sites": [["Ba", "2e", 0.2117, 0.25, 0.0529], ["Ba", "2e", 0.2097, 0.25, 0.5521], ["Ge", "2e", 0.7841, 0.25, 0.1963], ["Te", "2e", 0.6121, 0.25, 0.4032], ["Te", "2e", 0.6139, 0.25, 0.9036], ["S", "4f", 0.0144, 0.504, 0.7519]], "relaxed_in": "r²SCAN+rVV10", "starting_structure": "a calculated one from the Open Quantum Materials Database"}, "ground_state": {"method": "r²SCAN+rVV10", "program": "dft", "energy_above_hull_meV_per_atom": 0, "magnetic_order": "none"}, "notes_on_the_results": {"notes": ["The zone's boundary is listed only where a wave doubles the cell. The softest mode there has 43% of its kinetic energy on Te, 37% on Ba and 12% on Ge."]}, "run_times": {"this_property": ["r²SCAN+rVV10 single point, 110 runs: from 14 s (14 atoms, 96 k-points) to 60 s (28 atoms, 48 k-points) on 16 vCPUs (AMD EPYC), summing to 67 min.", "r²SCAN DFPT permittivity and Born charges with their ground state (14 atoms, 60 k-points, further k-points of its own for the field's response): 81 s on 16 vCPUs (AMD EPYC).", "phonopy, phonon spectrum and thermal properties from given force constants (14 atoms): 3 s on 4 vCPUs (AMD EPYC).", "phonopy, phonon density of states from given force constants (14 atoms): 3 s on 4 vCPUs (AMD EPYC).", "phonopy, phonon dispersion from given force constants (14 atoms): 2 s on 4 vCPUs (AMD EPYC).", "Together these used 18 vCPU-hours."]}}